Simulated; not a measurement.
{"formula": "Ca6Au5Ge", "space_group": "Cmmm", "property": "optical response and colour of a metal", "method": {"name": "r²SCAN", "program": "dft", "known_error": "In our tests on 21 metals, its reflectance near 633 nm missed the measured one by 4 percentage points in the median, but by 19 to 28 in copper, TiN and AuAl₂, and in an earlier test by 38 in VN."}, "notes": ["The spectrum is that of independent particles, without local fields or spin–orbit coupling. The free electrons' damping isn't calculated, but taken as 0.1 eV. The transitions between bands are smeared by 0.1 eV, and their lifetimes, which would smooth peaks and dips, are left out.", "A reflectance is a flat surface's at normal incidence, and the colour is that of its mirror reflection in daylight. They and ε are means over polarisations. The film is free-standing and has that mean ε, and the sunlight is AM1.5G. The sphere is far smaller than the wavelength, and a value for a range is a mean over photon energy.", "r²SCAN puts the filled d bands of Au too high, so any transitions from them begin too low, in a true metal by some tenths of an eV.", "The lowest plasmon is taken as the first energy at which ε₁ rises through zero with an ε₂ under 2, or under 5 if that zero is sharp. The strongest peak of energy loss can lie far higher. Over 8 eV ε₁ often grazes zero, so the plasmon can be many eV wide, and another zero could have counted. Its energy hasn't been tested against measurement."], "values": {"unscreened_plasma_energy_of_free_electrons_eV": 4.35, "least_unscreened_plasma_energy_over_polarisations_eV": 4.23, "polarisation_of_plasmon_and_onset": "none, as they are those of the mean ε", "lowest_plasmon_eV": 10.89, "interband_onset_eV": null, "reflectance_percent": {"450 nm": 43, "550 nm": 61, "633 nm": 72, "650 nm": 74}, "permittivity_at_633_nm": {"ε1": -9.3, "ε2": 6.4}, "interband_ε2": {"0.5 eV": 36, "0.75 eV": 68, "1 eV": 47, "1.25 eV": 29, "1.5 eV": 12, "2 eV": 6.0, "3 eV": 5.5, "5 eV": 4.9}, "plasmonic_quality_−ε1/ε2_at_633_nm": 1.5, "colour_CIELAB": {"L*": 83, "a*": 3, "b*": 19, "C*": 19}, "sunlight_absorbed_by_an_opaque_piece_percent": 31, "daylight_through_a_10_nm_film_percent": 53, "width_of_hyperbolic_range_eV": 0.0, "absorption_of_a_small_sphere_in_water_um2_per_um3": {"400 to 700 nm": 40, "700 to 1350 nm": 3.6}, "mean_interband_ε2_from_800_to_2500_nm": 41}, "structure": {"cell": {"a": 5.063, "b": 15.185, "c": 7.349}, "sites": [["Ca", "4k", 0, 0, 0.2509], ["Ca", "8n", 0, 0.3348, 0.2522], ["Au", "2b", 0.5, 0, 0], ["Au", "4i", 0, 0.1676, 0], ["Au", "4j", 0, 0.1666, 0.5], ["Ge", "2c", 0.5, 0, 0.5]], "relaxed_in": "r²SCAN", "starting_structure": "a calculated one from the Alexandria database"}, "ground_state": {"method": "r²SCAN", "program": "dft", "energy_above_hull_meV_per_atom": 44, "magnetic_order": "none"}, "notes_on_the_results": {"notes": ["The free electrons' plasma energy is 4.35 eV (4.3 along a, 4.2 along b and 4.6 along c). The mean ε₁ first rises through zero at 3.63 eV, but with an ε₂ of 5.0 that is too damped to count as a plasmon. With such a loss a zero counts only if its width is under a fifth of its energy, and this one's width is more than that energy. The lowest zero that is sharp, or has little loss, is the plasmon at 10.89 eV.", "Up to 8 eV, the mean ε₂ of the transitions between bands has local peaks of 68 at 0.8 eV and 4.5 at 7.4 eV. It is already over 1 at 0.3 eV, the lowest energy that is looked at, so no onset is given. A clear window, in which it stays under 1 just above the plasmon, is looked for only where the plasmon lies under 5 eV.", "The absorption of a small sphere of it in water has no strong, clear peak between 0.5 and 5 eV. The sphere's plasmon needs ε₁ near −3.5 and a small ε₂.", "From 3.45 eV to 4.34 eV, ε₁ is negative for one polarisation and positive for another, and that is the widest of several such stretches. But to count as hyperbolic it has to be larger in size than ε₂ in both, and no such range is 0.05 eV wide. Within that stretch it comes nearest at 3.68 eV, where ε is 0.24 + 4.9i along a, 0.93 + 5.0i along b and −0.98 + 5.5i along c.", "The remaining notes are on the crystal's structure and ground state.", "The crystal's relaxation began in space group P2/m with 12 atoms in the primitive cell, and ended within 0.03 Å of the higher symmetry of space group Cmmm."]}, "run_times": {"this_property": ["r²SCAN single point with independent-particle optics (12 atoms, 192 k-points, 96-point k-mesh for the optics, 195 bands, k·p interpolation between the k-points): 54 s on 16 vCPUs (AMD EPYC)."]}}